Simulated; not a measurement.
{"material": "amorphous Zn₇₆In₂₄ oxide", "nominal_atomic_percent": {"In": 11.32, "O": 52.83, "Zn": 35.85}, "how_its_cells_were_made": "The learned potential PET-MAD-S 1.6 cooled 6 melts of about 102 atoms (starting temperature 2500 to 3000 K) at 57 to 170 K/ps, with its pressure corrected to DFT's, to 45% of their starting temperature, and then to 300 K in a few ps. VASP, in r²SCAN+rVV10 without spin, then relaxed each glass's atoms and volume at 0 K. Springs kept the hot anions from pairing. So fast a quench leaves more disorder than a real glass has, and the composition may really crystallise or unmix.", "cell": "Number 5 of 6. One cell's values scatter about the glass's.", "atoms_in_the_cell": {"In": 12, "O": 55, "Zn": 37}, "structure": {"method": "A learned potential's quench, last relaxed in r²SCAN+rVV10 by our DFT code.", "cubic_cell_side_angstrom": 10.864, "positions_angstrom": {"In": [[5.55, 7.87, 9.74], [8.74, 8.43, 3.66], [10.65, 6.78, 0.6], [1.81, 9.49, 6.87], [5.7, 4.72, 2.5], [7.34, 10.05, 0.58], [3.52, 6.56, 6.95], [2.53, 1.16, 3.84], [10.22, 2.25, 4.19], [3.95, 2.57, 0.99], [5.7, 8.97, 6.21], [2.17, 8.19, 9.61]], "O": [[7.7, 3.29, 9.59], [7.75, 8.19, 10.42], [4.55, 4.48, 7.39], [2.28, 2.19, 8.44], [5.39, 1.52, 8.26], [1.82, 6.47, 0.11], [1.67, 3.35, 0.16], [9.2, 7.19, 7.48], [5.38, 9.75, 10.85], [2.22, 7.2, 3.14], [3.8, 7.07, 8.96], [10.31, 8.29, 2.06], [1.59, 7.51, 7.46], [10.55, 5.36, 4.85], [2.64, 10.09, 8.68], [7.22, 0.46, 2.22], [9.52, 5.57, 10.12], [8.12, 6.47, 4.3], [1.65, 10.22, 3.09], [5.06, 6.94, 0.88], [5.95, 4.03, 4.66], [9.5, 2.7, 1.25], [10.65, 5.36, 2.15], [6.1, 3.1, 1.26], [4.3, 3.92, 10.23], [7.78, 9.1, 5.52], [5.7, 9.4, 8.19], [3.59, 4.42, 2.11], [8.39, 0.21, 9.9], [10.85, 8.11, 9.75], [6.58, 5.98, 9.4], [2.68, 5.16, 5.5], [0.31, 4.79, 7.97], [7.66, 5.27, 1.69], [3.52, 2.08, 5.55], [4.12, 1.26, 2.6], [10.2, 2.34, 8.93], [8.44, 3.22, 3.83], [4.47, 9.49, 2.93], [9.47, 0.32, 4.29], [8.01, 4.6, 6.9], [1.58, 0.19, 5.58], [7.29, 8.53, 2.22], [8.05, 1.61, 6.74], [5.66, 6.86, 6.52], [10.5, 8.37, 4.9], [1.1, 2.52, 3.19], [0.14, 2.59, 6.09], [10.46, 10.24, 7.52], [3.54, 8.63, 5.8], [5.85, 0.08, 5.21], [3.6, 0.9, 10.7], [0.3, 0.07, 10.76], [2.49, 9.03, 0.66], [5.01, 6.38, 3.62]], "Zn": [[2.88, 4.96, 0.08], [9.78, 1.49, 10.65], [4.23, 3.88, 5.56], [8.33, 6.84, 9.15], [0.52, 3.59, 1.65], [2.93, 8.85, 3.93], [10.03, 9.87, 9.44], [0.21, 10.14, 4.37], [6.3, 5.26, 7.64], [4.05, 3.0, 8.56], [0.86, 4.52, 6.1], [6.17, 4.23, 10.3], [9.99, 1.31, 7.29], [5.46, 7.93, 2.57], [1.86, 1.82, 6.65], [7.72, 2.28, 2.13], [5.03, 1.23, 6.44], [8.67, 4.18, 0.3], [3.14, 7.33, 1.38], [7.86, 0.21, 5.37], [7.51, 3.21, 5.6], [3.1, 5.55, 3.63], [7.35, 1.54, 8.7], [0.97, 3.45, 9.23], [6.37, 6.03, 4.96], [9.04, 5.06, 3.24], [0.41, 6.79, 3.7], [0.77, 9.7, 1.4], [0.05, 6.66, 8.29], [9.43, 8.88, 6.59], [9.21, 4.0, 8.39], [9.1, 5.98, 5.97], [4.63, 10.74, 9.21], [5.64, 0.19, 3.25], [1.88, 0.73, 9.81], [3.88, 10.32, 1.18], [7.37, 6.97, 0.98]]}}, "density": {"method": "The volume that VASP's r²SCAN+rVV10 gave after the learned potential's quench.", "known_error": "It was 4% from the measured density (root mean square) in 45 oxide glasses and dense films.", "g_per_cm3": 6.06}, "thermal_conductivity": {"method": "Calculated by the harmonic theory of Allen and Feldman, in r²SCAN+rVV10 without spin, by our plane-wave PAW DFT code. That relaxed the cell's atoms again at its volume, to 0.003 eV/Å, and found its force constants by perturbation theory, at 500 eV and Γ. They were interpolated to 4×4×4 wavevectors, with the long-ranged forces of the Born charges. A mode's diffusivity sums its couplings to the others by the heat flux, and we gave that sum's delta function a Gaussian's standard deviation of 0.89 meV, which is four spacings of the lower half of the modes. The modes have Bose–Einstein statistics, and the structure is frozen at every temperature. Anharmonicity, the long free paths of sound waves, any electrons' heat and a film's interfaces are left out.", "known_error": "It usually reads low, and it failed its check on films. For about 55 bulk oxide glasses at room temperature, it gave a median 0.8 of the measured value, and 0.65 to 1.1 for eight in ten. About a quarter of those were measured as diffusivities, which we multiplied by our own heat capacities. For 19 oxide and nitride films the median was 0.8 too, but that range was 0.5 to 1.6, and it predicted the changes between one laboratory's films no better than assuming none. In–Zn and In–Ga–Zn oxides read 0.45 to 0.75, and no oxide of Hf or Zr could be checked. Other temperatures are nearly unchecked, and the cold values can be much lower still, as Si₃N₄'s was at 100 K.", "cautions": ["Some of these results are doubtful; see the notes after them."], "at_300_k_w_per_m_k": 0.784, "along_x_y_and_z_at_300_k_w_per_m_k": [0.749, 0.791, 0.813], "by_temperature_w_per_m_k": {"100 K": 0.475, "150 K": 0.603, "200 K": 0.688, "250 K": 0.746, "300 K": 0.784, "400 K": 0.83, "500 K": 0.855, "600 K": 0.869}, "notes_on_the_results": {"cautions": ["In this cell, the Bragg reflections are near or over our limit for a glass, so there may be some crystalline order."]}}, "dielectric_response": {"method": "Perturbation theory in r²SCAN+rVV10 by our DFT code, on a shifted 2×2×2 mesh, with the ions' part from the harmonic modes at Γ. One soft mode can dominate that part in a cell.", "known_error": "These weren't themselves checked against measurements. In 356 oxide cells both constants were a median 2% above those of a method in VASP, whose static constant erred by about 25% against measured oxides. That one was 1.6 to 1.8 times too high for five of nine films with much La or Zr, and only 0.4 to 0.6 of the four highest measured constants, those of Nb₂O₅, SrTa₂O₆, LaLuO₃ and a bismuth borate.", "electronic_dielectric_constant": 4.55, "static_dielectric_constant": 13.8, "mean_born_charges_e": {"In": 3.16, "O": -2.11, "Zn": 2.11}}, "notes_on_the_results": {"remarks": ["1 of the 6 melts showed Bragg peaks at first, and ended amorphous only when cooled again, faster."]}, "run_times": ["r²SCAN+rVV10 relaxation, perturbation theory with a field and Allen–Feldman sums in our DFT code (104 atoms): 743 s on 16 vCPUs (AMD EPYC)."]}